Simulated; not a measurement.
{"formula": "RbBH4", "space_group": "F-43m", "property": "the elastic constants, and the bulk, shear and Young's moduli, in a hybrid", "method": {"name": "small strains in a hybrid, starting from the crystal as relaxed in PBE0", "program": "dft", "run_in": "PBE0", "as_run": ["The DFT code strained the relaxed crystal in PBE0. Its stresses are corrected for a coarse k-mesh by runs of r²SCAN."], "in_general": "The crystal is strained slightly along each independent direction, in the hybrid that relaxed it and its own magnetic order. Each cell's atoms are relaxed on a coarse k-mesh, and r²SCAN's change of stress on a fine one corrects for that, except in a magnetic or correlated insulator, or where a strain nearly closes r²SCAN's gap. The moduli are Hill's means at 0 K. The DFT code relaxes the crystal and each strained cell's atoms, and gives the stresses. Our own scripts combine them and fit the constants.", "caveats": ["At room temperature it is cubic, with its BH₄ ions oriented at random. This is an ordered cubic model, in which they all have the same orientation."]}, "notes": ["The DFT code strained the relaxed crystal in PBE0. Its stresses are corrected for a coarse k-mesh by runs of r²SCAN."], "values": {"bulk_modulus_in_GPa": 13, "shear_modulus_in_GPa": 8, "Young's_modulus_in_GPa": 19}, "structure": {"cell": {"a": 6.986}, "sites": [["Rb", "4a", 0, 0, 0], ["B", "4b", 0.5, 0.5, 0.5], ["H", "16e", 0.3987, 0.3987, 0.3987]], "relaxed_in": "PBE0", "starting_structure": "a calculated one from the Materials Project"}, "notes_on_the_results": {"notes": ["Elastic constants in GPa (atoms relaxed under strains of about 1%): C₁₁ = 28.6, C₁₂ = 4.7, C₄₄ = 5.6.", "A polycrystal, by Hill's mean: bulk modulus 12.6 GPa, shear modulus 7.7 GPa, Young's modulus 19.1 GPa, Poisson's ratio 0.25.", "Held at PBE0's lattice and not its own, and with its atoms relaxed, r²SCAN gives a bulk modulus of 12.8 GPa and a shear modulus of 8.3 GPa."]}, "run_times": {"this_calculation": ["r²SCAN relaxation in a fixed cell for the elastic constants, 3 runs (6 atoms, 6×6×6 k-mesh): from 6 s (2 steps) to 10 s (3 steps) on 4 vCPUs (Intel Xeon), summing to 24 s.", "PBE0 relaxation in a fixed cell for the elastic constants, 2 runs (6 atoms, 4×4×4 k-mesh, 3 steps): 6 s each on 16 vCPUs (AMD EPYC).", "r²SCAN single point for the elastic constants, 4 runs (6 atoms): from 9 s (4×4×4 k-mesh) to 12 s (6×6×6 k-mesh) on 4 vCPUs (Intel Xeon), summing to 43 s.", "Together these used 7.7 vCPU-minutes."]}}